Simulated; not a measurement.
{"formula": "La2TeS", "space_group": "R-3m", "property": "band gap", "method": {"name": "HSE06, without phonons or spin–orbit coupling, but for the values that name the coupling", "program": "dft", "known_error": "In our tests HSE06 closed several narrow gaps, of up to 0.3 eV, and an optical one of 0.75 eV. A zero can also be false where the real crystal has a lower symmetry."}, "notes": ["The calculation keeps the crystal's symmetry, so it could miss a gap that needs orbitals or charges to order, or atoms to pair."], "values": {"band_gap_eV": 0.0, "band_gap_with_spin_orbit_eV": 0.0}, "structure": {"cell": {"a": 4.315, "c": 21.823}, "sites": [["La", "6c", 0, 0, 0.2367], ["Te", "3a", 0, 0, 0], ["S", "3b", 0, 0, 0.5]], "relaxed_in": "r²SCAN+rVV10", "starting_structure": "a calculated one from the Alexandria database"}, "ground_state": {"method": "r²SCAN+rVV10", "program": "dft", "energy_above_hull_meV_per_atom": 2, "band_gap_eV": 0.0, "band_gap_with_spin_orbit_eV": 0.0, "magnetic_order": "none"}, "notes_on_the_results": {"notes": ["When HSE06 is made self-consistent with spin–orbit coupling, there is still no gap."]}, "run_times": {"this_property": ["HSE06 single point with band energies (4 atoms, 196 k-points, bands at 7 k-points): 97 s on 16 vCPUs (AMD EPYC).", "r²SCAN+SOC single point with band energies (4 atoms, 256 k-points, with a search for the band edges over many further k-points): 8 s on 16 vCPUs (AMD EPYC).", "HSE06+SOC single point with band energies (4 atoms, 196 k-points, bands at 4 k-points): 8.2 min on 16 vCPUs (AMD EPYC).", "r²SCAN single point, 2 runs (4 atoms): 7 s (108 k-points) and 27 s (2,048 k-points) on 4 vCPUs (AMD EPYC).", "r²SCAN single point with band energies (4 atoms, 400 k-points, bands at 229 k-points): 17 s on 4 vCPUs (AMD EPYC).", "Together these used 2.7 vCPU-hours."]}}